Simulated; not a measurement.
{"fragment": "Al(N(CH3)2)F2", "formula": "AlC2H6NF2", "face": "CoAl(110)", "about": "Part of a network of reactions for the thermal atomic layer deposition of CoAl on itself. The slab was cut from the crystal at rev-vdW-DF2's lattice (a = 2.839 Å), and is 6.2 Å thick, with its lowest 50% of atoms held and Al and Co outermost. It's the face that NiAl and RhAl have lowest in rev-vdW-DF2, and its surface energy is 5% above that of CoAl's own lowest, (210), at the middle of the film's range of chemical potentials. In rev-vdW-DF2's tests of this slab with Cl, CO and an adatom, a finer k-mesh than the energies' moved an energy of adsorption by up to 0.02 eV (0.8%), a wider cell (where the site was the same) by 0.006 eV (0.3%), and more held layers by 0.04 eV (1.9%), where the percentages are of those energies' mean size. The clean slab has no moment in rev-vdW-DF2, but r²SCAN+rVV10 has a magnetic state that is 41 meV an atom lower, which isn't used.", "method": "Plane-wave PAW DFT. rev-vdW-DF2 made the structures and vibrations, from starts that learned potentials proposed, and r²SCAN+rVV10, optB88-vdW and RPBE are single points on those structures. optB88-vdW is close kin to rev-vdW-DF2, so their agreement shows little, and RPBE has no dispersion, so it binds large fragments too weakly. A star marks what is adsorbed. Each fragment is alone in its cell on a clean face, where a film that grows is crowded and rough. Energies are electronic, with no zero-point energy unless they say so. The slab is Al32Co32, with its lowest 32 atoms held, in a cell of 0.91 nm² by 22.5 Å, with a dipole correction. Its k-mesh is 2×2 shifted for structures and 3×3 shifted for energies, which are extrapolated from a Gaussian smearing of 0.2 eV. Each energy had a search for lower electronic states. rev-vdW-DF2's also tested for a magnet, and the other methods have spin only where it found one. Free molecules and solids were relaxed in rev-vdW-DF2 too, in cells and meshes of their own, and each method has one cutoff for them and the slab. Atoms count as bonded within 1.22 times the sum of their covalent radii plus 0.1 Å, and hollows of different stacking aren't told apart. Wavenumbers are with the slab held still, so by the reduced mass the stretch of a bond to one of its atoms is too low, by up to about half where that atom is much the lighter.", "search": "The learned potential PET-MAD relaxed 112 starts, which were made by docking it at random sites. It then tried 96 changes to the lowest. Another learned potential relaxed 144 more starts. DFT relaxed 5 of the proposed structures.", "known_errors": ["Against 9 binding energies of H, O and small molecules on Ru, Rh and Ir, derived from measurements, the mean absolute error was 0.33 eV (29% of the mean size) in rev-vdW-DF2, 0.49 (43%) in r²SCAN+rVV10, 0.33 (29%) in optB88-vdW and 0.29 (25%) in RPBE. In rev-vdW-DF2, all of them were too strong. RPBE's error is mostly that of NH₃ and two alkanes, which it binds too weakly or not at all. In rev-vdW-DF2, 7 differences between them of over 0.2 eV (0.61 on average) were 25% off, and 100% had the right sign. So rev-vdW-DF2 missed our pass mark (0.2 eV and 25%, with differences under 50% off and 85% right in sign). Trends between faces are barely tested. No measured case had a halogen, a precursor or a large ligand, or was on Mo or a compound.", "In all 26 whole reactions that were checked against tabulated enthalpies (of metal halides, carbonyls and RuO₄), all four methods put the way from the gaseous precursor to the film too far uphill, by a mean 1.6 to 1.9 eV a molecule (47% to 57% of the mean size). Their spread doesn't show this error, and how it's shared among the steps is unknown.", "A random 75 early fragments were searched again, about three times as hard and from another seed. In rev-vdW-DF2 that found a state over 0.1 eV lower (3% of a mean formation energy) in 6 of them, by at most 0.8 eV. The larger ones among them had had about 50 to 65 starts on PET-MAD, where later ones have 112."], "first_starts_that_became_something_else_on_PET-MAD": {"Al(N(CH3)2)F* + F*": 1, "AlF2* + N(CH3)2*": 1}, "adsorption_energy_eV": {"reaction": "Al(N(CH3)2)F2(g) → Al(N(CH3)2)F2*", "rev-vdW-DF2": -2.23, "r²SCAN+rVV10": -2.42, "optB88-vdW": -2.31, "RPBE": -1.11, "range": "1.31 eV, 65% of their mean size (0.19 eV without RPBE)", "signs": "agree"}, "formation_energy_eV": {"reaction": "Al(solid) + 2 CH4(g) + NH3(g) + 2 HF(g) → Al(N(CH3)2)F2* + 3.5 H2(g)", "rev-vdW-DF2": -3.22, "r²SCAN+rVV10": -3.21, "optB88-vdW": -3.64, "RPBE": -1.5, "range": "2.14 eV, 74% of their mean size (0.43 eV without RPBE)", "signs": "agree"}, "desorption": {"about": "Whole, by detailed balance with an ideal gas, assuming that every collision sticks with no barrier, on 15 sites a nm². It may react sooner. The adsorbate's atoms vibrate harmonically on a rigid slab, with imaginary modes and those under 50 cm⁻¹ raised to that, which understates the entropy of what is loosely bound.", "°C": [200, 300, 400], "rev-vdW-DF2_zero_point_change_on_adsorbing_eV": 0.02, "free_energy_of_adsorption_at_10_Pa_eV": {"rev-vdW-DF2": [-0.81, -0.52, -0.24], "r²SCAN+rVV10": [-1.0, -0.71, -0.43], "optB88-vdW": [-0.89, -0.6, -0.32], "RPBE": [0.31, 0.6, 0.88]}, "log10_rate_constant_per_s": {"rev-vdW-DF2": [-4.7, -0.7, 2.0], "r²SCAN+rVV10": [-6.8, -2.4, 0.6], "optB88-vdW": [-5.6, -1.5, 1.4], "RPBE": [7.2, 9.1, 10.4], "range": [14.0, 11.5, 9.8], "range_without_RPBE": [2.1, 1.7, 1.4]}}, "in_rev-vdW-DF2": {"bonded": "Al to 2 Al and 1 Co; N to 1 Al; F to 1 Al", "bonds_to_the_slab_Å": {"Al1–Co(s)": [2.36], "Al1–Al(s)": [2.8, 2.82], "N6–Al(s)": [2.04], "F11–Al(s)": [1.95]}, "own_bonds_Å": {"Al1–N6": 1.95, "C2–N6": 1.48, "N6–C7": 1.48, "Al1–F11": 1.82, "Al1–F12": 1.67}, "bader_charge_e": -0.35, "bader_charges_e": {"Al1": 2.32, "C2": 0.29, "N6": -1.48, "C7": 0.3, "F11": -0.94, "F12": -0.88}, "work_function_eV": {"clean": 5.0, "with_it": 5.03}, "d_band_centre_of_the_bonded_atoms_when_clean_eV": -0.72, "largest_move_of_a_slab_atom_Å": 0.32, "wavenumbers_cm-1": "69 78 85 124 149 170 183 201 221 249 278 285 313 356 447 493 515 791 884 1022 1075 1094 1136 1205 1382 1404 1410 1432 1437 1453 2859 2905 2926 2958 2964 3007", "poses_and_their_eV_above_it_on_the_structures_mesh": [["Al to 2 Al and 1 Co; N to 1 Al; F to 1 Al", 0.0], ["Al to 2 Al and 2 Co; N to 1 Co; F to 1 Al", 0.05], ["Al to 2 Al and 2 Co; N to 1 Al; F to 1 Co", 0.26]], "structure_Å": "Al1 0.00 0.00 2.09; C2 2.00 1.85 2.89; H3 1.64 1.88 3.94; H4 3.05 2.19 2.87; H5 1.40 2.56 2.30; N6 1.87 0.49 2.34; C7 2.71 -0.44 3.13; H8 2.65 -1.46 2.73; H9 3.76 -0.12 3.11; H10 2.38 -0.46 4.19; F11 0.26 -1.80 2.08; F12 -0.93 0.44 3.41; Al(s) 0.50 -1.97 0.16; Al(s) 2.16 0.40 0.31; Co(s) -0.32 0.37 -0.22"}, "run_times": ["a search for a fragment's poses with the learned potential PET-MAD (76 atoms): 451 s on 16 vCPUs (AMD EPYC).", "relaxations with a learned potential, and not DFT (76 atoms): 15 s on one shared H100.", "rev-vdW-DF2 relaxation of a slab, 6 runs (64 to 76 atoms): 17 to 389 s each on 16 vCPUs (AMD EPYC, Intel Xeon).", "rev-vdW-DF2 single point on a slab, with a search for lower electronic states, 3 runs (64 to 76 atoms): 11 to 263 s each on 16 vCPUs (AMD EPYC).", "r²SCAN+rVV10 single point on a slab, with a search for lower electronic states, 2 runs (64 to 76 atoms): 62 to 95 s each on 16 vCPUs (AMD EPYC).", "optB88-vdW single point on a slab, with a search for lower electronic states, 2 runs (64 to 76 atoms): 23 to 30 s each on 16 vCPUs (AMD EPYC).", "RPBE single point on a slab, with a search for lower electronic states, 2 runs (64 to 76 atoms): 15 to 21 s each on 16 vCPUs (AMD EPYC).", "rev-vdW-DF2 force constants of an adsorbate by finite differences in the DFT code, 2 runs (76 atoms): 285 to 968 s each on 16 vCPUs (AMD EPYC, Intel Xeon)."]}